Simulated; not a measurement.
{"formula": "Cs3ThU2O9", "space_group": "P3m1", "property": "relaxed structure and formation energy", "method": {"name": "r²SCAN+U (U = 1 eV on uranium)", "program": "dft", "known_error": "On oxides and halides of Ce and uranium in our tests, it missed measured formation enthalpies by 0.04 eV per atom on average."}, "notes": ["A learned potential took the relaxation's first steps, and DFT finished it. No distortion of lower symmetry was looked for, except any that an order of spins or orbitals brings, so the crystal may be unstable against one.", "The values with spin–orbit coupling rest on a further run, with no atom moved and the spins started along c. All the others leave it out.", "The hull is built from a list of measured and predicted phases of these elements, in the same method. Most of those were relaxed by a learned potential and then loosely by DFT, which in a few left the potential's cell as it was.", "The energies of the metals with a U, and of O₂, F₂ and Cl₂, each have a shift that is fitted to measured formation enthalpies.", "A label such as Cs1 counts that element's sites, in the structure's order.", "The formation energy is relative to bcc Cs, fcc Th, uranium's fitted energy and O₂'s fitted energy.", "Our list of phases has no other structure of this formula, so none was compared.", "The moments on uranium are the spins alone, without the orbital moment, which opposes the spin and is usually as large or larger. The real moments on uranium, and their order, may be quite different, or they may vanish.", "Thorium and uranium have no stable isotopes, so this crystal is radioactive.", "The formation energy isn't corrected for spin–orbit coupling.", "In our tests on UO₂, CeO₂ and CeF₃, the gap in r²SCAN+U was about 1 to 3 eV too narrow (against the measured gaps in Chen and Kaltsoyannis, J. Phys. Chem. C 126, 11426, 2022; Lukens et al., Chemical Science, 2023; and Itoh et al., Journal of Luminescence, 2009).", "With spin–orbit coupling a gap in r²SCAN+U is usually too narrow, so it needn't be nearer the real one than the gap without.", "r²SCAN+U can choose the wrong magnetic order, or give one to a crystal that really has none.", "With a U, an order of the f orbitals can distort a crystal far more than it really does."], "caution": "Some of these results are doubtful; see the notes after them.", "values": {"formation_energy_eV_per_atom": -3.124, "energy_above_hull_meV_per_atom": 72, "band_gap_eV": 1.53, "gap_is_direct": false, "least_direct_gap_eV": 1.59, "density_g_per_cm3": 7.9, "volume_Å3_per_atom": 17.52, "magnetic_order": "ferromagnetic", "kind_of_order_is_decided_in_this_method": false, "net_moment_μB_per_formula_unit": 1.0, "band_gap_with_spin_orbit_eV": 1.26, "dimensions_of_bonding": 3, "is_polar": true, "nearest_neighbours_Å": {"U–O": 2.09, "Th–O": 2.32, "Cs–O": 3.12}, "neighbours": {"Cs1, Cs2 and Cs3": "12 O at 3.12 to 3.16 Å [CsO₁₂ cuboctahedron]", "Th": "6 O (3 at 2.32 and 3 at 2.39 Å) [ThO₆ octahedron]", "U1": "6 O (3 at 2.13 and 3 at 2.27 Å) [UO₆ octahedron]", "U2": "6 O (3 at 2.09 and 3 at 2.14 Å) [UO₆ octahedron]", "O1 and O3": "1 U at 2.09 to 2.13 Å, 1 Th at 2.32 to 2.39 Å and 4 Cs at 3.12 to 3.16 Å", "O2": "2 U at 2.14 and 2.27 Å (180° apart) and 4 Cs (3 at 3.14 and 1 at 3.15 Å)"}, "shortest_distances_of_other_pairs_Å": {"Cs–U": 3.82, "Cs–Th": 3.83}, "lowest_mixture_of_other_formulas": [{"formula": "Cs2UO4", "space_group": "I4/mmm", "share_of_atoms": 0.467, "formation_energy_eV_per_atom": -2.807, "structure_is_from": "the Materials Project"}, {"formula": "CsUO3", "space_group": "Pm-3m", "share_of_atoms": 0.333, "formation_energy_eV_per_atom": -3.084, "structure_is_from": "the Materials Project"}, {"formula": "ThO2", "space_group": "Fm-3m", "share_of_atoms": 0.2, "formation_energy_eV_per_atom": -4.293, "structure_is_from": "the Materials Project"}], "energy_above_that_mixture_meV_per_atom": 72}, "structure": {"cell": {"a": 6.282, "c": 7.692}, "sites": [["Cs", "1a", 0, 0, 0], ["Cs", "1b", "1/3", "2/3", 0.333], ["Cs", "1c", "2/3", "1/3", 0.6652], ["Th", "1a", 0, 0, 0.5021], ["U", "1b", "1/3", "2/3", 0.8353], ["U", "1c", "2/3", "1/3", 0.1615], ["O", "3d", 0.1739, 0.8261, 0.6757], ["O", "3d", 0.5046, 0.4954, 0.0036], ["O", "3d", 0.8228, 0.1772, 0.3192]], "relaxed_in": "r²SCAN+U (U = 1 eV on uranium)", "before_relaxation": {"source": "a calculated one from the Alexandria database", "space_group": "P-3m1", "cell": {"a": 6.311, "c": 7.728}, "sites": [["Cs", "1a", 0, 0, 0], ["Cs", "2d", "1/3", "2/3", 0.3337], ["Th", "1b", 0, 0, 0.5], ["U", "2d", "1/3", "2/3", 0.8373], ["O", "3e", 0.5, 0, 0], ["O", "6i", 0.1755, 0.8245, 0.6783]]}}, "notes_on_the_results": {"notes": ["The lowest orders that were compared lie within 1 meV per magnetic atom of each other, so in this method the crystal would order only below about 10 K, if at all, unless other pairs of spins couple more strongly.", "The crystal's relaxation began in space group P-3m1 with 15 atoms in the primitive cell, and didn't keep that symmetry.", "Through its 6 O, Th shares corners with 6 U. Through its 6 O, each U shares corners with 3 Th and 3 U (U–O–U 180°). That count leaves out Cs.", "The magnetic order is undecided, since the lowest states are too close to rank with confidence.", "Occupations of the f shells' natural orbitals, out of 1 for each spin, with U = 1 eV on uranium: U2, 0.28 × 3, 0.14 × 3, 0.00 in both spins; U1, majority 1.00, 0.22 × 3, 0.08 × 3 and minority 0.17, 0.16 × 2, 0.08 × 3, 0.00. These 5f orbitals are found without spin–orbit coupling, which would mix them, so the real states are combinations of them.", "The electrons with a U may settle in several states, and this is the lowest that a search found in this cell. The orbitals with a U have less symmetry than the starting structure, and the atoms were free to follow.", "The band gap runs from the top of the valence bands at K in the majority spin to the bottom of the conduction bands at A in the other. The least direct gap within one spin lies at H."]}, "run_times": {"relaxation_and_ground_state": ["The learned potential PET-OMat, first guess at the structure, which DFT may not use (15 atoms): 18 s on 4 vCPUs (AMD EPYC).", "r²SCAN+U single point, 12 runs: from 30 s (15 atoms, 18 k-points, spin-polarised, light settings) to 2.9 min (30 atoms, 24 k-points, spin-polarised, light settings) on 4 vCPUs (Intel Xeon), summing to 13 min.", "r²SCAN+U single point, 3 runs (30 atoms, spin-polarised): from 40 s (24 k-points, light settings) to 73 s (72 k-points) on 16 vCPUs (Intel Xeon), summing to 2.8 min.", "r²SCAN+U search for the lowest filling of the orbitals, 3 runs (15 atoms, 18 k-points, spin-polarised, light settings): 48 s to 4.2 min each on 4 vCPUs (Intel Xeon), summing to 7.6 min.", "r²SCAN+U relaxation, 2 runs (15 atoms, spin-polarised): 24 s (36 k-points, 2 steps) and 1.9 min (100 k-points, 9 steps) on 16 vCPUs (Intel Xeon).", "r²SCAN+U single point with band energies, 2 runs (15 atoms, 144 k-points, spin-polarised): 19 s (bands at 18 k-points) and 22 s (bands at 39 k-points) on 16 vCPUs (AMD EPYC).", "r²SCAN+U single point with band energies (15 atoms, 36 k-points, bands at 14 k-points, spin-polarised): 59 s on 4 vCPUs (Intel Xeon).", "r²SCAN+U+SOC single point with band energies, 2 runs (15 atoms, 36 k-points): 2.5 min (bands at 14 k-points) and 3.9 min (with a search for the band edges over many further k-points) on 16 vCPUs (Intel Xeon).", "Together these used 4.7 vCPU-hours."]}}